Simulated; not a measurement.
{"subject": "A step of wet etching: the Si–O bond of Si(OH)₂F–OSiH₃, attacked in water by water, helped by ethylenediamine, with 3 further water molecules", "context": "The cluster is a free molecule that stands for one site of SiO₂, with no lattice to hold it. The etchant is met in amine etchants and strippers. Clusters and etchants are crossed systematically, so this needn't be a workable etch, and one step's rate isn't a film's etch rate.", "cluster_smiles": "O[Si:1](O)(F)[O:2][SiH3]", "etchant_smiles": "[OH2:3].NCCN", "numbered_atoms": "1 is the centre, 2 leaves it, and 3 or an atom like it attacks. Protons on N, O, S and halogens are free to move, so the names are of the starting forms.", "total_charge": 0, "method": {"search": "A learned potential (OrbMol-v2), with a correction for the solvent that we fitted to DFT, searched at random for the complexes, intermediates and saddles, with protons passing directly or by way of the other molecules. It kept only paths on which the named etchant breaks the named bond, though a water may bind the centre too, and which leave the cluster's other bonds whole. So an attack by another of the molecules, on another bond or on a capping group may be faster. Most of that search ran on a quicker network that we taught to copy the potential, which then refined the lowest. All structures are closed shells, so no path by way of radicals, or of the solid's own electrons and holes, was searched.", "structures_and_vibrations": "B3LYP-D4 in PySCF, in a C-PCM continuum of water with SMD's radii (but at least 2 Å for metals), then converged the lowest candidates, followed each saddle downhill to both its ends by relaxations in short steps, and gave the vibrations, by differences of its forces. Its basis is def2-SVP on H to F, and def2-TZVP on heavier atoms without the main groups' f functions, with diffuse functions on N, chalcogens and halogens. Every structure, vibration and energy here is from DFT or beyond. ", "energies": "Final energies are single points by PySCF, in the def2-TZVPD basis with density fitting, in SMD's continuum of water at 25 °C, with SMD18's radii for Br and I and at least 2 Å for each metal. Elements past Kr have def2's scalar-relativistic core potentials, and there is no other relativity, no spin–orbit coupling and no counterpoise correction. The second continuum is C-PCM, with 1.2 times the van der Waals radii (1.32 Å for H, and at least 2.4 Å for metals) and no surface tensions. The values in a vacuum are on the same structures. There most ions with two or more negative charges don't bind their last electrons, which only the basis holds in. CCSD(T) is a composite estimate of its basis limit in a vacuum, with ωB97M-V's solvation energy added: Hartree–Fock in quadruple zeta, MP2's correlation extrapolated from triple and quadruple zeta (both by PySCF), and Psi4's DLPNO-CCSD(T) less its local MP2 in triple zeta, with its normal cut-offs, but for a tight one on pairs and looser ones on triples. The bases are jun-cc-pV(n+d)Z for H, B to F and Al to Cl, cc-pwCVnZ for the d block, and aug-cc-pwCVnZ less its highest diffuse shell for the heavier p block, with core potentials from Cu on. The d block's outer cores and the heavier p block's d shells are correlated, and other cores are frozen. On 14 small reactions of ours, the local approximation was 0.014 eV (0.6% of their mean size) from canonical CCSD(T) on average, and at most 0.04 eV (3%), and bound every complex a little too weakly.", "charges_and_bond_orders": "Charges, Wiberg's bond orders (both in intrinsic atomic orbitals) and frontier levels are ωB97M-V's in SMD. Atoms are numbered by their lines in that point's own structure, and angles are in degrees.", "free_energies": "A free energy adds to each method's energy the zero-point and thermal terms of a rigid rotor and harmonic oscillator, with Grimme's free-rotor entropy for soft modes, at 1 mol/L. Each state is the lowest arrangement that was found for it, with no symmetry number or entropy of conformers, so values are for one bond. Changes of conformer and of hydrogen bonds, the moves of protons away from an intermediate's centre or within the reactants' and products' complexes, and a metal's uptake of water are all taken to be fast.", "barriers_and_rates": "The barrier is the largest rise in free energy along the path, from the separate reactants, their complex, or any intermediate that is reached before that rise's top. B3LYP-D4, with estimated thermal terms, judges which minima off the path are so reached. But where such a minimum seemed deep enough to raise the barrier, and its way in lay within about 30 kJ/mol of that top, ωB97M-V at 25 °C settles it for all methods. Every method's barrier is along the path that is lowest by ωB97M-V, which needn't be its own lowest. Rates are Eyring's, with no tunnelling or recrossing. The continuum is that of pure water at 25 °C at every temperature, which is a rough stand-in for a hot or concentrated bath, and its own entropy is counted in the energy. Bringing molecules together costs a gas's entropy here, so a barrier from the separate reactants probably grows too fast with temperature, by roughly 15 kJ/mol in 100 K, and these rates give no reliable activation energy."}, "known_errors": "These calculations missed their check against measurements, in every method. On 31 measured rates of molecules in water, ωB97M-V's barriers are 13 kJ/mol (17%) off on average, which is over a hundredfold in rate. It orders 49 of 53 clearly different pairs of molecules' rates rightly, but its differences are about as far off as the measured ones are large. Against 19 etch rates of Si, Ge and their compounds, each taken as one site's barrier, it's 27 kJ/mol (30%) off, and orders only 16 of 21 clear pairs rightly, so it doesn't predict selectivities. Its 22 activation energies are 30 kJ/mol (51%) too low on average. No molecule tested an oxidation, fluoride's attack on Si, or any bond of Si or Ge but Si–O, and nothing tested HfO₂, ZrO₂, a low-k film or any III–V compound but AlN. For Si–O bonds, ωB97M-V's barriers are 13 kJ/mol (19%) too high on average for four methylsiloxanes with H₃O⁺ and OH⁻, but 30 (30%) too low against six etch rates of silica. Water's own path also runs in such a bath, so a barrier above water's doesn't mean that this etchant slows the step. In our own tests, three new searches in place of the one, with an earlier and less thorough way of following them up, moved 102 barriers by 4 kJ/mol (6%) on average, 13 of them by over 10, and by at most 26. Converging and vibrating the structures again in a triple-zeta basis on every atom moved 21 smaller cases' barriers by 1.2 kJ/mol (1.4%) on average, and by at most 4. The forces leave out the grid's response. Adding it, on a finer grid, moved 34 structures' free energies by 0.3 kJ/mol on average (0.4% of a typical barrier), and by at most 3.", "separate_reactants": {"about": "The zero of every level is the cluster alone at 1 mol/L, and the etchant together with its waters at 1 mol/L, each in the continuum.", "cluster": {"centre": "Si2", "centre's_charge": 2.03, "centre's_neighbours": [{"atoms": "Si2–O5", "group": "O(Si), which leaves", "length_ang": 1.601, "bond_order": 0.75, "charge": -1.02, "hydrogen_bonds_accepted": 0}, {"atoms": "Si2–O1", "group": "OH", "length_ang": 1.622, "bond_order": 0.77, "charge": -0.91, "hydrogen_bonds_accepted": 0, "angle_from_the_leaving_atom": 113}, {"atoms": "Si2–O3", "group": "OH", "length_ang": 1.62, "bond_order": 0.77, "charge": -0.91, "hydrogen_bonds_accepted": 0, "angle_from_the_leaving_atom": 109}, {"atoms": "Si2–F4", "group": "F", "length_ang": 1.611, "bond_order": 0.62, "charge": -0.59, "hydrogen_bonds_accepted": 0, "angle_from_the_leaving_atom": 107}], "highest_filled_eV": -11.373, "lowest_empty_eV": 0.613, "imaginary_modes_counted_as_real_per_cm": ["38i"]}, "etchant_with_its_waters": {"molecules": "C₂H₈N₂ + 4 H₂O", "highest_filled_eV": -9.673}}, "mechanism": "associative: the centre takes a new group, and the bond breaks afterwards", "lowest_path_found": [{"point": "the reactants' complex", "molecules": "Si₂H₄O₃F⁻ + C₂H₉N₂⁺ + 4 H₂O", "free_energy_at_25_C_kJ_per_mol": {"ωB97M-V": -7.1, "PBE0-D3(BJ)": -15.9, "r²SCAN-D4": -18.2, "LC-ωPBE-D3(BJ)": -12.0, "ωB97M-V in C-PCM": -3.2}, "energy_without_thermal_terms_by_ωB97M-V_kJ_per_mol": -75.6, "centre": "Si2", "centre's_charge": 1.92, "centre's_neighbours": [{"atoms": "Si2–O5", "group": "O(Si), which leaves", "length_ang": 1.633, "bond_order": 0.7, "charge": -1.02, "hydrogen_bonds_accepted": 0}, {"atoms": "Si2–O1", "group": "OH", "length_ang": 1.633, "bond_order": 0.76, "charge": -0.94, "hydrogen_bonds_accepted": 1, "angle_from_the_leaving_atom": 106}, {"atoms": "Si2–O3", "group": "O", "length_ang": 1.584, "bond_order": 0.94, "charge": -1.05, "hydrogen_bonds_accepted": 3, "angle_from_the_leaving_atom": 115}, {"atoms": "Si2–F4", "group": "F", "length_ang": 1.632, "bond_order": 0.59, "charge": -0.6, "hydrogen_bonds_accepted": 0, "angle_from_the_leaving_atom": 105}]}, {"point": "saddle 1", "what": "Between the two ends of its descents, Si2–O12 forms, H20 moves from O12 to N8 and H29 moves from N11 to O3.", "unstable_mode_per_cm": "407i", "that_mode_mostly_changes": ["N8–H20", "O12–H20"], "free_energy_at_25_C_kJ_per_mol": {"ωB97M-V": 34.3, "PBE0-D3(BJ)": 32.5, "r²SCAN-D4": 22.7, "LC-ωPBE-D3(BJ)": 32.6, "ωB97M-V in C-PCM": 36.2}, "energy_without_thermal_terms_by_ωB97M-V_kJ_per_mol": -32.9, "centre": "Si2", "centre's_charge": 1.91, "centre's_neighbours": [{"atoms": "Si2–O5", "group": "O(Si), which leaves", "length_ang": 1.653, "bond_order": 0.67, "charge": -1.02, "hydrogen_bonds_accepted": 0}, {"atoms": "Si2–O1", "group": "OH", "length_ang": 1.649, "bond_order": 0.75, "charge": -0.93, "hydrogen_bonds_accepted": 0, "angle_from_the_leaving_atom": 119}, {"atoms": "Si2–O3", "group": "OH", "length_ang": 1.643, "bond_order": 0.75, "charge": -0.92, "hydrogen_bonds_accepted": 1, "angle_from_the_leaving_atom": 117}, {"atoms": "Si2–F4", "group": "F", "length_ang": 1.685, "bond_order": 0.52, "charge": -0.65, "hydrogen_bonds_accepted": 0, "angle_from_the_leaving_atom": 94}, {"atoms": "Si2–O12", "group": "OH₂", "length_ang": 2.052, "bond_order": 0.32, "charge": -0.75, "hydrogen_bonds_accepted": 1, "angle_from_the_leaving_atom": 87}], "other_changing_bonds": [{"atoms": "O3–H29", "length_ang": 1.023, "bond_order": 0.66}, {"atoms": "N8–H20", "length_ang": 1.391, "bond_order": 0.35}, {"atoms": "O12–H20", "length_ang": 1.14, "bond_order": 0.5}]}, {"point": "intermediate 1", "what": "an adduct", "molecules": "Si₂H₆O₄F⁻ + C₂H₉N₂⁺ + 3 H₂O", "free_energy_at_25_C_kJ_per_mol": {"ωB97M-V": -1.1, "PBE0-D3(BJ)": 0.4, "r²SCAN-D4": -5.3, "LC-ωPBE-D3(BJ)": -2.8, "ωB97M-V in C-PCM": -2.9}, "energy_without_thermal_terms_by_ωB97M-V_kJ_per_mol": -83.5, "centre": "Si2", "centre's_charge": 1.89, "centre's_neighbours": [{"atoms": "Si2–O5", "group": "O(Si), which leaves", "length_ang": 1.78, "bond_order": 0.51, "charge": -1.03, "hydrogen_bonds_accepted": 1}, {"atoms": "Si2–O1", "group": "OH", "length_ang": 1.684, "bond_order": 0.69, "charge": -0.91, "hydrogen_bonds_accepted": 0, "angle_from_the_leaving_atom": 89}, {"atoms": "Si2–O3", "group": "OH", "length_ang": 1.698, "bond_order": 0.65, "charge": -0.88, "hydrogen_bonds_accepted": 1, "angle_from_the_leaving_atom": 91}, {"atoms": "Si2–F4", "group": "F", "length_ang": 1.728, "bond_order": 0.48, "charge": -0.66, "hydrogen_bonds_accepted": 0, "angle_from_the_leaving_atom": 177}, {"atoms": "Si2–O12", "group": "OH", "length_ang": 1.669, "bond_order": 0.7, "charge": -0.91, "hydrogen_bonds_accepted": 1, "angle_from_the_leaving_atom": 93}]}, {"point": "saddle 2", "what": "Between the two ends of its descents, Si2–O5 breaks.", "unstable_mode_per_cm": "129i", "that_mode_mostly_changes": ["Si2–O5"], "free_energy_at_25_C_kJ_per_mol": {"ωB97M-V": 29.3, "PBE0-D3(BJ)": 28.4, "r²SCAN-D4": 20.0, "LC-ωPBE-D3(BJ)": 29.4, "ωB97M-V in C-PCM": 32.2}, "energy_without_thermal_terms_by_ωB97M-V_kJ_per_mol": -51.8, "centre": "Si2", "centre's_charge": 1.93, "centre's_neighbours": [{"atoms": "Si2–O5", "group": "O(Si), which leaves", "length_ang": 2.335, "bond_order": 0.21, "charge": -1.04, "hydrogen_bonds_accepted": 2}, {"atoms": "Si2–O1", "group": "OH", "length_ang": 1.633, "bond_order": 0.76, "charge": -0.91, "hydrogen_bonds_accepted": 1, "angle_from_the_leaving_atom": 84}, {"atoms": "Si2–O3", "group": "OH", "length_ang": 1.648, "bond_order": 0.74, "charge": -0.9, "hydrogen_bonds_accepted": 0, "angle_from_the_leaving_atom": 83}, {"atoms": "Si2–F4", "group": "F", "length_ang": 1.651, "bond_order": 0.55, "charge": -0.63, "hydrogen_bonds_accepted": 0, "angle_from_the_leaving_atom": 179}, {"atoms": "Si2–O7", "group": "OH", "length_ang": 1.647, "bond_order": 0.73, "charge": -0.91, "hydrogen_bonds_accepted": 1, "angle_from_the_leaving_atom": 84}]}, {"point": "the products' complex", "molecules": "SiH₂O₃F⁻ + C₂H₁₀N₂²⁺ + SiH₃O⁻ + 3 H₂O", "free_energy_at_25_C_kJ_per_mol": {"ωB97M-V": 1.7, "PBE0-D3(BJ)": -13.7, "r²SCAN-D4": -17.7, "LC-ωPBE-D3(BJ)": -4.8, "ωB97M-V in C-PCM": 5.3}, "energy_without_thermal_terms_by_ωB97M-V_kJ_per_mol": -71.3, "centre": "Si2", "centre's_charge": 1.93, "centre's_neighbours": [{"atoms": "Si2–O5", "group": "O(Si), which leaves", "length_ang": 3.518, "bond_order": 0, "charge": -1.04, "hydrogen_bonds_accepted": 3}, {"atoms": "Si2–O1", "group": "OH", "length_ang": 1.647, "bond_order": 0.73, "charge": -0.96, "hydrogen_bonds_accepted": 0}, {"atoms": "Si2–O3", "group": "OH", "length_ang": 1.639, "bond_order": 0.75, "charge": -0.97, "hydrogen_bonds_accepted": 0}, {"atoms": "Si2–F4", "group": "F", "length_ang": 1.626, "bond_order": 0.59, "charge": -0.6, "hydrogen_bonds_accepted": 0}, {"atoms": "Si2–O12", "group": "O", "length_ang": 1.587, "bond_order": 0.93, "charge": -1.07, "hydrogen_bonds_accepted": 3}]}], "barrier": {"at_25_C_kJ_per_mol": {"ωB97M-V": 41.4, "PBE0-D3(BJ)": 48.4, "r²SCAN-D4": 40.9, "LC-ωPBE-D3(BJ)": 44.6, "ωB97M-V in C-PCM": 39.4}, "range_over_the_methods_kJ_per_mol": 9.0, "that_range_as_percent_of_ωB97M-V's_barrier": 22, "by_ωB97M-V_it_runs": "from the reactants' complex to saddle 1", "its_parts_by_ωB97M-V_kJ_per_mol": {"energy_in_a_vacuum": 43.7, "the_continuum": -0.9, "zero_point_energy": -6.5, "thermal_enthalpy": -4.1, "minus_T_times_entropy": 9.3}, "the_same_rise_by_the_structures'_B3LYP-D4_kJ_per_mol": 60.9}, "rates": [{"celsius": 25, "barrier_by_ωB97M-V_kJ_per_mol": 41.4, "log10_of_the_rate_per_second_with_1_mol_per_L_of_etchant": {"ωB97M-V": 5.5, "PBE0-D3(BJ)": 4.3, "r²SCAN-D4": 5.6, "LC-ωPBE-D3(BJ)": 5.0, "ωB97M-V in C-PCM": 5.9}, "log10_of_the_dilute_rate_constant_from_the_separate_reactants_by_ωB97M-V_L_per_mol_s": 6.8}, {"celsius": 80, "barrier_by_ωB97M-V_kJ_per_mol": 46.0, "log10_of_the_rate_per_second_with_1_mol_per_L_of_etchant": {"ωB97M-V": 6.1, "PBE0-D3(BJ)": 5.5, "r²SCAN-D4": 6.6, "LC-ωPBE-D3(BJ)": 6.1, "ωB97M-V in C-PCM": 5.8}}], "another_path": {"mechanism": "associative: the centre takes a new group, and the bond breaks afterwards", "points": ["the reactants' complex", "saddle 1", "intermediate 1", {"point": "saddle 3", "what": "Between the two ends of its descents, H30 moves from O12 to N11.", "unstable_mode_per_cm": "721i", "that_mode_mostly_changes": ["O12–H30", "N11–H30"], "free_energy_at_25_C_kJ_per_mol": {"ωB97M-V": 22.1, "PBE0-D3(BJ)": 16.8, "r²SCAN-D4": 8.3, "LC-ωPBE-D3(BJ)": 14.1, "ωB97M-V in C-PCM": 27.3}, "energy_without_thermal_terms_by_ωB97M-V_kJ_per_mol": -46.8, "note": "By ωB97M-V, with the thermal terms, it lies under a neighbouring minimum, and so is no barrier from that side.", "centre": "Si2", "centre's_charge": 1.87, "centre's_neighbours": [{"atoms": "Si2–O5", "group": "O(Si), which leaves", "length_ang": 1.816, "bond_order": 0.48, "charge": -1.02, "hydrogen_bonds_accepted": 1}, {"atoms": "Si2–O1", "group": "OH", "length_ang": 1.693, "bond_order": 0.67, "charge": -0.91, "hydrogen_bonds_accepted": 0, "angle_from_the_leaving_atom": 88}, {"atoms": "Si2–O3", "group": "OH", "length_ang": 1.694, "bond_order": 0.68, "charge": -0.93, "hydrogen_bonds_accepted": 0, "angle_from_the_leaving_atom": 90}, {"atoms": "Si2–F4", "group": "F", "length_ang": 1.751, "bond_order": 0.46, "charge": -0.67, "hydrogen_bonds_accepted": 0, "angle_from_the_leaving_atom": 174}, {"atoms": "Si2–O12", "group": "O", "length_ang": 1.643, "bond_order": 0.76, "charge": -0.98, "hydrogen_bonds_accepted": 3, "angle_from_the_leaving_atom": 94}], "other_changing_bonds": [{"atoms": "N11–H30", "length_ang": 1.234, "bond_order": 0.49}, {"atoms": "O12–H30", "length_ang": 1.275, "bond_order": 0.36}]}, {"point": "intermediate 2", "what": "an adduct", "molecules": "Si₂H₅O₄F²⁻ + C₂H₁₀N₂²⁺ + 3 H₂O", "free_energy_at_25_C_kJ_per_mol": {"ωB97M-V": 30.6, "PBE0-D3(BJ)": 26.2, "r²SCAN-D4": 18.2, "LC-ωPBE-D3(BJ)": 23.1, "ωB97M-V in C-PCM": 38.2}, "energy_without_thermal_terms_by_ωB97M-V_kJ_per_mol": -47.8, "centre": "Si2", "centre's_charge": 1.85, "centre's_neighbours": [{"atoms": "Si2–O5", "group": "O(Si), which leaves", "length_ang": 1.799, "bond_order": 0.48, "charge": -1.02, "hydrogen_bonds_accepted": 1}, {"atoms": "Si2–O1", "group": "OH", "length_ang": 1.697, "bond_order": 0.67, "charge": -0.92, "hydrogen_bonds_accepted": 0, "angle_from_the_leaving_atom": 88}, {"atoms": "Si2–O3", "group": "OH", "length_ang": 1.697, "bond_order": 0.67, "charge": -0.94, "hydrogen_bonds_accepted": 0, "angle_from_the_leaving_atom": 88}, {"atoms": "Si2–F4", "group": "F", "length_ang": 1.794, "bond_order": 0.44, "charge": -0.68, "hydrogen_bonds_accepted": 0, "angle_from_the_leaving_atom": 172}, {"atoms": "Si2–O12", "group": "O", "length_ang": 1.63, "bond_order": 0.8, "charge": -1.02, "hydrogen_bonds_accepted": 3, "angle_from_the_leaving_atom": 95}]}, {"point": "saddle 4", "what": "Between the two ends of its descents, Si2–O5 breaks.", "unstable_mode_per_cm": "191i", "that_mode_mostly_changes": ["Si2–O5"], "free_energy_at_25_C_kJ_per_mol": {"ωB97M-V": 42.6, "PBE0-D3(BJ)": 36.7, "r²SCAN-D4": 29.3, "LC-ωPBE-D3(BJ)": 37.4, "ωB97M-V in C-PCM": 50.9}, "energy_without_thermal_terms_by_ωB97M-V_kJ_per_mol": -29.5, "centre": "Si2", "centre's_charge": 1.89, "centre's_neighbours": [{"atoms": "Si2–O5", "group": "O(Si), which leaves", "length_ang": 2.204, "bond_order": 0.26, "charge": -1.04, "hydrogen_bonds_accepted": 1}, {"atoms": "Si2–O1", "group": "OH", "length_ang": 1.671, "bond_order": 0.7, "charge": -0.92, "hydrogen_bonds_accepted": 0, "angle_from_the_leaving_atom": 85}, {"atoms": "Si2–O3", "group": "OH", "length_ang": 1.671, "bond_order": 0.7, "charge": -0.92, "hydrogen_bonds_accepted": 0, "angle_from_the_leaving_atom": 82}, {"atoms": "Si2–F4", "group": "F", "length_ang": 1.685, "bond_order": 0.51, "charge": -0.65, "hydrogen_bonds_accepted": 0, "angle_from_the_leaving_atom": 170}, {"atoms": "Si2–O12", "group": "O", "length_ang": 1.602, "bond_order": 0.86, "charge": -1.03, "hydrogen_bonds_accepted": 3, "angle_from_the_leaving_atom": 89}]}, "the products' complex"], "barrier_at_25_C_kJ_per_mol": {"ωB97M-V": 49.7, "PBE0-D3(BJ)": 52.6, "r²SCAN-D4": 47.6, "LC-ωPBE-D3(BJ)": 49.4, "ωB97M-V in C-PCM": 54.1}}, "net_reaction": {"about": "That bond's reaction with the neutral reagent, between separate molecules in the continuum with no explicit water, each at 1 mol/L but for water, which is pure. Against eight measured equilibria, ωB97M-V's net reactions are 28 kJ/mol (109%) too favourable for the four in which HF replaces a borate's OH, and 6 (47%) off on average for the rest.", "smiles": "O + O[Si](O)(F)O[SiH3] >> O[SiH3] + O[Si](O)(O)F", "free_energy_at_25_C_kJ_per_mol": {"ωB97M-V": 3.5, "PBE0-D3(BJ)": 3.8, "r²SCAN-D4": 2.5, "LC-ωPBE-D3(BJ)": 5.3, "CCSD(T)": 6.0, "ωB97M-V in C-PCM": 4.3}, "energy_without_thermal_terms_by_ωB97M-V_kJ_per_mol": 18.3}, "other_saddles_or_held_points": {"about": "These are the structures' own B3LYP-D4 energies, with no thermal terms, above the reactants' complex. None is on the paths above.", "list": [{"between": ["the reactants' complex", "an adduct"], "is_a_saddle": true, "energy_kJ_per_mol": 62.2, "changing_bonds_ang": ["Si–O 2.18"]}]}, "starts_in_the_search": 10276, "series": ["Si–OSiH₃, with OH or F on the centre, in which what changes is the number of F groups on the centre", "Si(OH)₂F–OSiH₃ with each etchant"], "structures_ang": {"the separate cluster": ["O -0.941 -0.602 2.108", "Si -0.196 0.343 1.020", "O 1.367 0.497 1.417", "F -0.907 1.789 1.046", "O -0.298 -0.211 -0.478", "Si 0.208 -0.415 -2.037", "H -1.900 -0.738 2.070", "H 1.624 0.772 2.311", "H -0.472 0.583 -2.893", "H -0.159 -1.785 -2.459", "H 1.676 -0.231 -2.105"], "the reactants' complex": ["O -0.794 -1.892 0.068", "Si -1.151 -0.722 1.150", "O -0.713 0.740 0.726", "F -2.768 -0.765 1.365", "O -0.536 -1.234 2.573", "Si 0.105 -0.849 4.035", "O -2.420 2.618 -0.085", "N -1.263 -1.357 -2.493", "C -1.378 0.077 -2.805", "C -0.033 0.784 -2.853", "N 0.731 0.688 -1.577", "O 3.154 -0.429 1.355", "O 1.512 1.709 1.781", "O 1.934 -1.791 -0.710", "H -2.167 -1.809 -2.646", "H -0.975 -1.696 -0.928", "H -0.463 -1.767 5.051", "H -0.222 0.551 4.398", "H 1.577 -1.017 3.993", "H 2.580 0.363 1.528", "H -1.799 1.911 0.248", "H 1.054 -2.027 -0.351", "H 0.646 1.392 1.388", "H -2.019 0.546 -2.043", "H -1.858 0.250 -3.783", "H 0.602 0.373 -3.652", "H -0.200 1.849 -3.061", "H 1.476 1.391 -1.549", "H 0.124 0.822 -0.715", "H 3.147 -0.925 2.188", "H -0.611 -1.812 -3.138", "H 1.773 2.473 1.245", "H 1.195 -0.238 -1.448", "H 2.397 -1.355 0.046", "H -2.637 3.146 0.697"], "saddle 1": ["O 0.531 -0.109 2.749", "Si -0.501 0.538 1.637", "O -0.040 1.687 0.556", "F -1.076 1.669 2.746", "O -1.978 -0.169 1.410", "Si -2.903 -1.458 1.800", "O 2.707 -1.738 2.212", "N -1.198 -1.132 -1.764", "C -1.765 0.150 -2.237", "C -0.711 1.020 -2.909", "N 0.449 1.275 -2.038", "O 0.232 -0.838 0.302", "O 2.647 2.383 0.768", "O 2.936 -0.279 -0.116", "H -1.952 -1.767 -1.489", "H 1.246 -0.734 2.493", "H -4.117 -1.432 0.950", "H -3.304 -1.407 3.229", "H -2.166 -2.725 1.559", "H -0.391 -0.979 -0.641", "H 2.990 -1.243 1.406", "H 1.970 -0.469 -0.115", "H 2.910 2.515 1.691", "H -2.187 0.668 -1.362", "H -2.586 -0.025 -2.951", "H -0.404 0.551 -3.863", "H -1.179 1.983 -3.159", "H 0.969 2.084 -2.381", "H 0.129 1.477 -0.431", "H 0.297 -1.726 0.689", "H -0.698 -1.605 -2.523", "H 1.672 2.241 0.798", "H 1.104 0.492 -2.073", "H 2.978 0.657 0.183", "H 3.390 -1.557 2.876"], "intermediate 1": ["O -3.219 0.986 0.946", "Si -1.568 1.221 0.714", "O -0.540 1.555 2.025", "F -1.820 2.926 0.588", "O -1.313 -0.528 0.928", "Si -2.306 -1.704 1.486", "O 2.782 0.643 -0.965", "N 1.247 -1.370 0.247", "C 1.161 -2.466 -0.763", "C -0.023 -2.300 -1.705", "N -0.088 -0.957 -2.291", "O -0.905 1.232 -0.818", "O 1.255 3.581 1.662", "O 1.251 2.885 -1.051", "H -3.731 1.807 0.934", "H -0.163 0.755 2.417", "H -2.870 -1.390 2.824", "H -1.480 -2.936 1.613", "H -3.424 -2.005 0.556", "H 3.587 0.833 -0.459", "H 2.289 1.506 -1.004", "H 1.785 -1.672 1.066", "H 0.299 -1.061 0.576", "H 2.111 -2.470 -1.318", "H 1.070 -3.420 -0.228", "H 0.061 -3.098 -2.464", "H -0.961 -2.479 -1.159", "H 0.771 -0.750 -2.807", "H -0.843 -0.924 -2.979", "H -0.609 0.375 -1.243", "H 2.074 3.335 2.118", "H 0.619 2.848 1.864", "H 1.748 -0.540 -0.154", "H 1.333 3.231 -0.133", "H 0.416 2.352 -1.023"], "saddle 2": ["O -1.709 0.510 -0.674", "Si -1.070 2.004 -0.511", "O -1.648 3.073 0.603", "F -1.867 2.662 -1.797", "O 0.010 1.079 1.342", "Si -0.628 0.569 2.743", "O 0.459 2.257 -1.067", "N 1.561 -0.768 0.019", "C 1.260 -2.200 0.292", "C -0.093 -2.624 -0.253", "N -1.205 -1.906 0.386", "O -1.383 -0.638 -3.173", "O 2.262 2.374 1.015", "O 1.287 0.120 -2.710", "H -1.424 -0.298 -0.133", "H -1.195 3.056 1.458", "H 0.041 -0.671 3.234", "H -2.084 0.265 2.635", "H -0.488 1.595 3.821", "H 1.190 2.334 -0.409", "H 1.496 -0.547 -1.000", "H 0.920 -0.101 0.536", "H 2.516 -0.540 0.316", "H 1.312 -2.348 1.380", "H 2.049 -2.803 -0.176", "H -0.133 -2.433 -1.337", "H -0.166 -3.717 -0.113", "H -1.216 -2.105 1.389", "H -2.090 -2.272 0.027", "H -1.530 -1.589 -3.058", "H -1.607 -0.242 -2.298", "H 1.446 1.907 1.360", "H 2.255 3.250 1.429", "H 1.065 0.980 -2.292", "H 0.409 -0.233 -2.982"], "the products' complex": ["O -2.154 2.105 -0.666", "Si -1.594 1.734 0.838", "O -2.458 0.500 1.484", "F -2.035 3.023 1.724", "O -1.936 -1.699 0.148", "Si -2.651 -3.120 0.431", "O 3.866 1.663 0.047", "N 0.606 -1.154 0.788", "C 1.606 -1.316 -0.298", "C 1.278 -0.485 -1.527", "N 1.443 0.975 -1.287", "O -0.022 1.519 0.887", "O 2.180 2.243 2.124", "O -2.335 -0.250 -2.020", "H -2.260 1.315 -1.257", "H -2.314 -0.389 1.029", "H -3.732 -3.023 1.460", "H -1.685 -4.147 0.928", "H -3.286 -3.693 -0.796", "H 3.329 1.945 0.832", "H 4.324 2.464 -0.249", "H -0.371 -1.489 0.501", "H 0.471 -0.143 1.045", "H 2.596 -1.053 0.100", "H 1.623 -2.375 -0.588", "H 1.956 -0.776 -2.339", "H 0.245 -0.656 -1.858", "H 2.413 1.213 -0.981", "H 1.233 1.510 -2.136", "H 0.798 1.310 -0.504", "H 1.292 2.034 1.704", "H 2.131 3.175 2.382", "H 0.890 -1.673 1.625", "H -2.212 -0.866 -1.232", "H -3.233 -0.422 -2.339"], "saddle 3": ["O -2.389 1.679 0.629", "Si -0.908 1.251 1.328", "O -0.784 0.876 2.975", "F -0.670 2.925 1.781", "O -1.316 -0.482 0.968", "Si -2.745 -1.181 0.600", "O -0.063 1.683 -3.392", "N 0.985 -1.956 1.027", "C 1.251 -2.521 -0.330", "C 0.624 -1.705 -1.449", "N 1.068 -0.299 -1.466", "O 0.461 1.233 0.417", "O 2.642 0.311 1.589", "O 0.718 3.248 -1.273", "H -2.576 2.625 0.707", "H -0.929 -0.066 3.136", "H -3.819 -0.858 1.577", "H -2.533 -2.655 0.631", "H -3.232 -0.837 -0.762", "H -1.030 1.638 -3.410", "H 0.149 2.321 -2.664", "H 1.048 -2.686 1.744", "H 0.032 -1.502 1.085", "H 2.341 -2.593 -0.453", "H 0.832 -3.535 -0.362", "H 0.884 -2.196 -2.399", "H -0.471 -1.709 -1.366", "H 2.088 -0.240 -1.553", "H 0.674 0.197 -2.282", "H 0.719 0.392 -0.505", "H 1.849 0.805 1.228", "H 2.681 0.536 2.530", "H 1.676 -1.215 1.283", "H 0.126 3.969 -1.013", "H 0.615 2.548 -0.557"], "intermediate 2": ["O -2.407 1.635 0.633", "Si -0.928 1.181 1.328", "O -0.838 0.729 2.961", "F -0.740 2.884 1.860", "O -1.328 -0.527 0.931", "Si -2.779 -1.254 0.760", "O 0.116 1.649 -3.415", "N 0.957 -1.992 0.955", "C 1.204 -2.549 -0.407", "C 0.598 -1.707 -1.517", "N 1.099 -0.314 -1.535", "O 0.446 1.220 0.452", "O 2.611 0.254 1.522", "O 0.696 3.188 -1.239", "H -2.588 2.578 0.751", "H -0.648 1.493 3.524", "H -3.738 -0.902 1.841", "H -2.549 -2.725 0.817", "H -3.426 -0.961 -0.547", "H -0.844 1.609 -3.541", "H 0.251 2.292 -2.670", "H 1.015 -2.730 1.664", "H 0.008 -1.525 1.024", "H 2.291 -2.653 -0.536", "H 0.754 -3.549 -0.452", "H 0.839 -2.187 -2.475", "H -0.495 -1.661 -1.426", "H 2.124 -0.286 -1.594", "H 0.732 0.211 -2.353", "H 0.784 0.283 -0.655", "H 1.794 0.746 1.184", "H 2.666 0.458 2.467", "H 1.659 -1.260 1.213", "H 0.078 3.895 -1.002", "H 0.584 2.479 -0.521"], "saddle 4": ["O -2.740 1.831 -0.004", "Si -1.395 1.682 0.977", "O -1.582 1.372 2.608", "F -1.337 3.344 1.243", "O -1.784 -0.483 0.833", "Si -3.122 -1.389 0.906", "O 3.505 0.139 -1.074", "N 0.521 -1.746 0.704", "C 0.784 -2.279 -0.662", "C 0.186 -1.425 -1.768", "N 0.705 -0.035 -1.778", "O 0.030 1.440 0.285", "O 2.200 0.506 1.295", "O 1.352 3.419 -0.896", "H -3.000 1.009 -0.441", "H -1.655 0.419 2.765", "H -3.828 -1.293 2.220", "H -2.802 -2.831 0.687", "H -4.121 -0.999 -0.138", "H 3.953 0.946 -1.369", "H 3.179 0.344 -0.164", "H 0.559 -2.501 1.396", "H -0.447 -1.259 0.780", "H 1.870 -2.387 -0.787", "H 0.330 -3.276 -0.729", "H 0.430 -1.898 -2.728", "H -0.907 -1.372 -1.677", "H 1.745 -0.005 -1.737", "H 0.413 0.449 -2.633", "H 0.347 0.554 -0.935", "H 1.346 0.977 1.010", "H 2.447 0.856 2.163", "H 1.227 -1.039 0.990", "H 0.790 4.206 -0.916", "H 0.803 2.723 -0.427"]}, "run_times": ["search by a learned potential (OrbMol-v2) plus a model of solvation (35 atoms): 725 s on 32 vCPUs (Intel Xeon).", "convergence of saddles, with the descents to their ends, by B3LYP-D4 in C-PCM water, in PySCF, 7 runs (35 atoms): 461 to 4,298 s each on 16 vCPUs (AMD EPYC, Intel Xeon).", "relaxation of the lowest candidates by B3LYP-D4 in C-PCM water, in PySCF, 4 runs (35 atoms): 451 to 825 s each on 16 vCPUs (AMD EPYC).", "vibrations by B3LYP-D4 in C-PCM water, in PySCF, 8 runs (35 atoms): 987 to 1,690 s each on 32 vCPUs (AMD EPYC, Intel Xeon).", "def2-TZVPD single points in PySCF, in four functionals in SMD water, and in ωB97M-V also in C-PCM and a vacuum, 10 runs (35 atoms): 753 to 1,156 s each on 8 vCPUs (AMD EPYC, Intel Xeon).", "search by a learned potential (OrbMol-v2) plus a model of solvation, 2 runs (11 to 24 atoms): 97 to 1,442 s each on 16 vCPUs (AMD EPYC).", "relaxation of the lowest candidates by B3LYP-D4 in C-PCM water, in PySCF, 4 runs (3 to 11 atoms): 17 to 236 s each on 4 vCPUs (AMD EPYC).", "vibrations by B3LYP-D4 in C-PCM water, in PySCF, 4 runs (3 to 11 atoms): 7 to 245 s each on 4 vCPUs (AMD EPYC).", "relaxation of the lowest candidates by B3LYP-D4 in C-PCM water, in PySCF (24 atoms): 288 s on 8 vCPUs (Intel Xeon).", "vibrations by B3LYP-D4 in C-PCM water, in PySCF (24 atoms): 399 s on 16 vCPUs (AMD EPYC).", "search by a learned potential (OrbMol-v2) plus a model of solvation, 3 runs (3 to 8 atoms): 10 to 142 s each on 4 vCPUs (AMD EPYC).", "def2-TZVPD single points in PySCF, in four functionals in SMD water, and in ωB97M-V also in C-PCM and a vacuum, 5 runs (3 to 24 atoms): 18 to 461 s each on 4 vCPUs (AMD EPYC)."]}